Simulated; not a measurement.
{"formula": "MnPt4Al3", "space_group": "R-3m", "property": "magnetic ground state among collinear orders", "method": {"name": "r²SCAN", "program": "dft", "known_error": "On metals of V to Ni other than oxides and halides in our tests, it told rightly whether a magnet has a net moment or is an antiferromagnet in 82 of 96, made strong magnets' net moments 14% too large on average, and gave moments to 13 of 22 that have no magnetic order. Its competing phases and elements may have used any of our builds. Put on one zero, their energies agreed within 0.13 meV per atom in nine of ten, but about one magnetic run in fifty ended in another state."}, "notes": ["The moments are spins alone, and a site's is that within a sphere whose radius is about 0.4 of its atom's shortest bond.", "A label such as Pt1 counts that element's sites, in the structure's order.", "The values with spin–orbit coupling rest on a further run, with no atom moved and the spins started along c. All the others leave it out.", "The polarisation is averaged over about 0.1 eV.", "Moments that are too large can reverse the polarisation's sign, as they do in iron.", "In our tests r²SCAN made most magnetic metals' net moments too large, a few by over half. A weak moment can be several times too large, and even a large one may not be real."], "caution": "Some of these results are doubtful; see the notes after them.", "structure": {"cell": {"a": 4.327, "c": 21.642}, "sites": [["Mn", "3a", 0, 0, 0], ["Pt", "6c", 0, 0, 0.1292], ["Pt", "6c", 0, 0, 0.3849], ["Al", "3b", 0, 0, 0.5], ["Al", "6c", 0, 0, 0.2548]], "relaxed_in": "r²SCAN", "starting_structure": "a calculated one from the Alexandria database"}, "values": {"magnetic_order": "ferromagnetic", "kind_of_order_is_decided_in_this_method": false, "net_moment_μB_per_formula_unit": 4.4, "magnetisation_T": 0.44, "site_moments_μB": {"Mn": 4.1, "Pt1": 0.06, "Pt2": 0.08}, "spin_polarisation_at_fermi_level_percent": 4, "with_spin_orbit": {"sizes_of_spin_moments_μB": {"Mn": 4.09}, "net_spin_moment_μB_per_formula_unit": 4.42}, "without_it_on_the_same_k_points": {"sizes_of_spin_moments_μB": {"Mn": 4.1}, "net_spin_moment_μB_per_formula_unit": 4.41}, "list_of_orders": [{"order": "spins opposed in 2/3 of the Mn–Mn pairs at 4.32 Å, 1/3 at 7.49 Å and half at 7.65 Å", "energy_meV_per_magnetic_atom": -0.1}, {"order": "spins opposed in 2/3 of the Mn–Mn pairs at 4.32 Å, 2/3 at 7.49 Å and 1/3 at 7.65 Å", "energy_meV_per_magnetic_atom": -0.1}, {"order": "parallel spins", "energy_meV_per_magnetic_atom": 0}, {"order": "spins opposed in 2/3 of the Mn–Mn pairs at 4.32 Å, 1/3 at 7.49 Å and 2/3 at 7.65 Å", "energy_meV_per_magnetic_atom": 8.0}]}, "ground_state": {"method": "r²SCAN", "program": "dft", "energy_above_hull_meV_per_atom": 81}, "notes_on_the_results": {"notes": ["By their coarse meshes of k-points, the list's energies can be several meV off.", "The magnetic order is undecided, since the lowest states are too close to rank with confidence. One of them has opposed spins and no net moment, and the values are for another.", "This is the lowest state found from six collinear starts. The list's distances and energies, per Mn, are from rougher runs with fewer k-points, on the structure relaxed from parallel spins. The differences below zero are too small for those runs to tell, and the lowest had no final run. The list leaves out further states, from +13.0 up.", "By our own fit to the orders' energies, the couplings compete. So a non-collinear order, which this search leaves out, is likely to be lower."]}}